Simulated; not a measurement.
{"formula": "Sr2EuAsCl3", "space_group": "P4/mmm", "property": "magnetic ground state among collinear orders", "method": {"name": "r²SCAN+rVV10", "program": "dft", "known_error": "On compounds whose moments are Eu's in our tests, it told rightly whether a magnet has a net moment or is an antiferromagnet in 40 of 65, gave a net moment to 25 of the 51 antiferromagnets, and gave moments to all 6 that have no magnetic order. Its competing phases and elements may have used any of our builds. Put on one zero, their energies agreed within 0.13 meV per atom in nine of ten, but about one magnetic run in fifty ended in another state."}, "notes": ["The moments are spins alone, and a site's is that within a sphere whose radius is about 0.4 of its atom's shortest bond.", "r²SCAN can make the volume of a compound of divalent Eu 5% too small.", "r²SCAN puts europium's filled 4f states too high, so the real gap may be much wider than r²SCAN's."], "caution": "Some of these results are doubtful; see the notes after them.", "structure": {"cell": {"a": 6.029, "c": 5.993}, "sites": [["Sr", "2e", 0, 0.5, 0.5], ["Eu", "1a", 0, 0, 0], ["As", "1b", 0, 0, 0.5], ["Cl", "1d", 0.5, 0.5, 0.5], ["Cl", "2f", 0, 0.5, 0]], "relaxed_in": "r²SCAN+rVV10", "starting_structure": "a calculated one from the Open Quantum Materials Database"}, "values": {"magnetic_order": "antiferromagnetic", "kind_of_order_is_decided_in_this_method": true, "net_moment_μB_per_formula_unit": 0.0, "site_moments_μB": {"Eu": [6.88, -6.88]}, "list_of_orders": [{"order": "the ground state's order (spins opposed in all of the Eu–Eu pairs at 5.99 Å and none at 6.03 Å)", "energy_meV_per_magnetic_atom": -1.1}, {"order": "spins opposed in all of the Eu–Eu pairs at 5.99 Å and half at 6.03 Å", "energy_meV_per_magnetic_atom": -0.1}, {"order": "parallel spins", "energy_meV_per_magnetic_atom": 0}, {"order": "spins opposed in all of the Eu–Eu pairs at 5.99 Å and all at 6.03 Å", "energy_meV_per_magnetic_atom": 0.8}]}, "ground_state": {"method": "r²SCAN+rVV10", "program": "dft", "energy_above_hull_meV_per_atom": 36}, "notes_on_the_results": {"notes": ["By their coarse meshes of k-points, the list's energies can be several meV off.", "Spins are opposed in all of the Eu–Eu pairs at 5.99 Å and in none at 6.03 Å. The spins form alternating (001) layers, 6.0 Å apart. The pairs that Cl bridges at over 140° are Eu–Cl–Eu at 6.03 Å (180°), all parallel.", "This is the lowest state found from six collinear starts. The list's distances and energies, per Eu, are from rougher runs with fewer k-points, on the structure relaxed from parallel spins. With the full k-points, and relaxed only where that promised a gain, this state lies 1.0 meV per Eu below parallel spins. Relaxing this order promised next to no gain, so its structure is the one to which the parallel start relaxed. The list leaves out further states, from +1.8 up."]}}